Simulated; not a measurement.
{"material": "amorphous Sn₇₃In₂₇ oxide", "nominal_atomic_percent": {"In": 9.42, "O": 65.1, "Sn": 25.48}, "how_its_cells_were_made": "The learned potential PET-MAD-S 1.6 cooled 6 melts of about 102 atoms (starting temperature 3400 to 4000 K) at 75 to 88 K/ps, with its pressure corrected to DFT's, to 45% of their starting temperature, and then to 300 K in a few ps. VASP, in r²SCAN+rVV10 without spin, then relaxed each glass's atoms and volume at 0 K. Springs kept the hot anions from pairing. So fast a quench leaves more disorder than a real glass has, and the composition may really crystallise or unmix.", "cell": "Number 4 of 6. One cell's values scatter about the glass's.", "atoms_in_the_cell": {"In": 8, "O": 64, "Sn": 26}, "structure": {"method": "A learned potential's quench, last relaxed in r²SCAN+rVV10 by our DFT code.", "cubic_cell_side_angstrom": 10.648, "positions_angstrom": {"In": [[5.2, 6.17, 0.18], [3.83, 3.84, 5.41], [0.87, 0.28, 0.25], [3.23, 6.59, 7.75], [8.37, 2.89, 0.17], [3.04, 4.17, 1.97], [7.76, 9.87, 10.25], [4.24, 10.1, 9.78]], "O": [[4.34, 5.39, 9.01], [1.8, 3.85, 8.83], [5.79, 8.99, 0.07], [7.49, 10.0, 1.82], [1.87, 5.51, 3.08], [4.05, 3.04, 3.46], [1.32, 3.22, 4.21], [10.04, 10.02, 1.45], [1.13, 6.28, 8.37], [1.17, 3.67, 1.13], [9.56, 1.98, 4.37], [7.86, 4.79, 0.95], [6.78, 3.42, 9.49], [7.12, 3.63, 3.59], [5.09, 5.28, 6.41], [3.51, 8.12, 9.3], [3.16, 9.09, 4.13], [2.34, 2.69, 6.6], [2.41, 5.3, 6.17], [2.75, 9.97, 0.74], [4.74, 4.17, 0.83], [4.68, 0.26, 2.67], [2.55, 5.91, 0.36], [9.51, 9.66, 8.8], [5.28, 10.44, 6.08], [9.36, 1.87, 1.72], [7.21, 0.82, 4.14], [10.52, 0.25, 6.41], [6.0, 8.58, 4.08], [4.1, 7.87, 6.35], [6.74, 6.14, 9.31], [10.35, 6.21, 0.51], [5.93, 0.68, 9.32], [6.45, 2.02, 1.29], [3.46, 1.68, 10.29], [5.79, 2.52, 5.57], [7.44, 6.13, 4.64], [1.37, 8.04, 2.06], [1.57, 1.39, 2.0], [4.28, 6.04, 3.99], [0.73, 8.55, 10.16], [7.91, 2.17, 7.18], [1.53, 8.91, 6.85], [8.47, 7.92, 0.17], [6.44, 6.8, 1.88], [4.75, 2.77, 8.07], [9.71, 8.06, 6.42], [10.4, 2.82, 6.86], [7.6, 10.45, 7.19], [8.65, 1.12, 9.81], [10.11, 5.36, 5.79], [8.88, 9.48, 4.4], [9.22, 6.68, 8.35], [0.61, 10.56, 3.86], [1.07, 7.48, 4.6], [4.03, 7.72, 1.75], [0.81, 1.16, 9.05], [9.64, 4.47, 3.12], [2.69, 0.72, 5.07], [6.91, 7.8, 6.49], [9.36, 7.03, 2.95], [9.7, 4.23, 9.67], [7.67, 4.65, 6.85], [3.4, 0.18, 7.94]], "Sn": [[0.11, 5.88, 3.95], [7.9, 3.04, 5.38], [2.48, 7.94, 0.35], [8.47, 6.47, 6.48], [3.35, 9.75, 6.19], [0.84, 1.71, 5.44], [2.62, 2.01, 8.47], [8.57, 5.99, 10.1], [2.68, 0.1, 3.05], [2.79, 7.27, 3.43], [8.9, 0.29, 2.98], [10.11, 8.04, 1.32], [5.27, 2.49, 10.39], [5.98, 4.64, 8.1], [7.78, 5.52, 2.77], [5.85, 8.83, 2.09], [0.14, 2.85, 2.66], [6.03, 1.25, 7.32], [9.44, 0.9, 7.97], [0.05, 8.15, 8.25], [5.56, 6.89, 5.24], [0.14, 9.19, 5.24], [5.77, 1.97, 3.23], [0.92, 4.95, 10.25], [7.11, 9.65, 5.45], [0.87, 4.47, 7.09]]}}, "density": {"method": "The volume that VASP's r²SCAN+rVV10 gave after the learned potential's quench.", "known_error": "It was 4% from the measured density (root mean square) in 45 oxide glasses and dense films.", "g_per_cm3": 6.92}, "thermal_conductivity": {"method": "Calculated by the harmonic theory of Allen and Feldman, in r²SCAN+rVV10 without spin, by our plane-wave PAW DFT code. That relaxed the cell's atoms again at its volume, to 0.003 eV/Å, and found its force constants by perturbation theory, at 500 eV and Γ. They were interpolated to 4×4×4 wavevectors, with the long-ranged forces of the Born charges. A mode's diffusivity sums its couplings to the others by the heat flux, and we gave that sum's delta function a Gaussian's standard deviation of 1.1 meV, which is four spacings of the lower half of the modes. The modes have Bose–Einstein statistics, and the structure is frozen at every temperature. Anharmonicity, the long free paths of sound waves, any electrons' heat and a film's interfaces are left out.", "known_error": "It usually reads low, and it failed its check on films. For about 55 bulk oxide glasses at room temperature, it gave a median 0.8 of the measured value, and 0.65 to 1.1 for eight in ten. About a quarter of those were measured as diffusivities, which we multiplied by our own heat capacities. For 19 oxide and nitride films the median was 0.8 too, but that range was 0.5 to 1.6, and it predicted the changes between one laboratory's films no better than assuming none. In–Zn and In–Ga–Zn oxides read 0.45 to 0.75, and no oxide of Hf or Zr could be checked. Other temperatures are nearly unchecked, and the cold values can be much lower still, as Si₃N₄'s was at 100 K.", "at_300_k_w_per_m_k": 0.875, "along_x_y_and_z_at_300_k_w_per_m_k": [0.898, 0.878, 0.849], "by_temperature_w_per_m_k": {"100 K": 0.464, "150 K": 0.625, "200 K": 0.739, "250 K": 0.819, "300 K": 0.875, "400 K": 0.944, "500 K": 0.982, "600 K": 1.0}}, "dielectric_response": {"method": "Perturbation theory in r²SCAN+rVV10 by our DFT code, on a shifted 2×2×2 mesh, with the ions' part from the harmonic modes at Γ. One soft mode can dominate that part in a cell.", "known_error": "These weren't themselves checked against measurements. In 356 oxide cells both constants were a median 2% above those of a method in VASP, whose static constant erred by about 25% against measured oxides. That one was 1.6 to 1.8 times too high for five of nine films with much La or Zr, and only 0.4 to 0.6 of the four highest measured constants, those of Nb₂O₅, SrTa₂O₆, LaLuO₃ and a bismuth borate.", "electronic_dielectric_constant": 4.56, "static_dielectric_constant": 20.5, "mean_born_charges_e": {"In": 3.51, "O": -2.13, "Sn": 4.17}}, "run_times": ["r²SCAN+rVV10 relaxation, perturbation theory with a field and Allen–Feldman sums in our DFT code (98 atoms): 579 s on 16 vCPUs (AMD EPYC)."]}